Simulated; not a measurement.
{"formula": "Ta2Si", "space_group": "I4/mcm", "property": "core-level shift in X-ray photoemission", "of": {"line": "Si 2p", "reference": "silicon, in space group 227"}, "method": {"name": "r²SCAN without spin–orbit coupling, with a core electron lifted to the Fermi level on one atom in a supercell of 24 atoms, and the valence electrons relaxed (ΔSCF). Our own script subtracts the reference crystal's result", "program": "VASP 6.6.1, with our DFT code and pydefect 0.10.1 for a charged supercell's images", "known_error": "In our tests on 43 lines of metals it missed the measured shifts by 0.3 eV on average, and Pd's and Pt's in intermetallics were about 0.6 too high."}, "notes": ["The reference is counted from its valence band's top, so the shift is higher than it would be from its Fermi level, by up to its gap. The reference's hole is corrected for its periodic images, and that is subtracted with it.", "A positive shift is a higher binding energy than the reference's. The initial-state part is from the level's depth in the ground state, and the screening part is positive where the hole is screened less well than in the reference. Satellites, vibrations and surfaces are left out.", "The level's depth is from the crystal's own cell, and the screening part from two runs of the supercell with the same settings, with the hole and without. There the hole's atom is a species of its own, and the others may have softer PAW files.", "The reference was calculated at its measured structure."], "structure": {"cell": {"a": 6.169, "c": 5.048}, "sites": [["Ta", "8h", 0.1636, 0.6636, 0], ["Si", "4a", 0, 0, 0.25]], "relaxed_in": "r²SCAN", "starting_structure": "a calculated one from the Materials Project"}, "values": {"binding_energy_from_the_fermi_level_eV": 98.85, "binding_energy_shift_eV": 0.06, "initial_state_part_eV": 0.13, "screening_part_eV": -0.07, "counted_from": "the Fermi level", "reference_counted_from": "the valence band's top"}, "ground_state": {"method": "r²SCAN", "program": "our DFT code", "energy_above_hull_meV_per_atom": 0, "magnetic_order": "none"}, "notes_on_the_results": {"notes": ["The remaining notes are on the crystal's structure and ground state.", "Spin–orbit coupling takes the ground state's density of states at the Fermi level from 0.47 to 0.37 per eV per atom."]}, "run_times": {"this_property": ["Our DFT code, r²SCAN DFPT permittivity and Born charges with their ground state (2 atoms, 9×9×9 k-mesh, 9×9×9 k-mesh for the density and further k-points of its own for the field's response): 3 s on 4 vCPUs (AMD EPYC).", "pydefect, image-charge correction: 2 s on 4 vCPUs (AMD EPYC).", "Its runs, timed or not, include those on its reference."]}}